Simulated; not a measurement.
{"fragment": "Al(iPr-amd)(CH3)2", "formula": "AlC10H23N2", "abbreviations": {"iPr-amd": "N,N'-diisopropylacetamidinate, C8H17N2"}, "face": "CoAl(110)", "about": "Part of a network of reactions for the thermal atomic layer deposition of CoAl on itself. The slab was cut from the crystal at rev-vdW-DF2's lattice (a = 2.839 Å), and is 6.2 Å thick, with its lowest 50% of atoms held and Al and Co outermost. It's the face that NiAl and RhAl have lowest in rev-vdW-DF2, and its surface energy is 5% above that of CoAl's own lowest, (210), at the middle of the film's range of chemical potentials. In rev-vdW-DF2's tests of this slab with Cl, CO and an adatom, a finer k-mesh than the energies' moved an energy of adsorption by up to 0.02 eV (0.8%), a wider cell (where the site was the same) by 0.006 eV (0.3%), and more held layers by 0.04 eV (1.9%), where the percentages are of those energies' mean size. The clean slab has no moment in rev-vdW-DF2, but r²SCAN+rVV10 has a magnetic state that is 41 meV an atom lower, which isn't used.", "method": "Plane-wave PAW DFT. rev-vdW-DF2 made the structures and vibrations, from starts that learned potentials proposed, and r²SCAN+rVV10, optB88-vdW and RPBE are single points on those structures. optB88-vdW is close kin to rev-vdW-DF2, so their agreement shows little, and RPBE has no dispersion, so it binds large fragments too weakly. A star marks what is adsorbed. Each fragment is alone in its cell on a clean face, where a film that grows is crowded and rough. Energies are electronic, with no zero-point energy unless they say so. The slab is Al56Co56, with its lowest 56 atoms held, in a cell of 1.60 nm² by 25 Å, with a dipole correction. Its k-mesh is 2×2 shifted for structures and 2×2 shifted for energies, which are extrapolated from a Gaussian smearing of 0.2 eV. Each energy had a search for lower electronic states. rev-vdW-DF2's also tested for a magnet, and the other methods have spin only where it found one. Free molecules and solids were relaxed in rev-vdW-DF2 too, in cells and meshes of their own, and each method has one cutoff for them and the slab. Atoms count as bonded within 1.22 times the sum of their covalent radii plus 0.1 Å, and hollows of different stacking aren't told apart. Wavenumbers are with the slab held still, so by the reduced mass the stretch of a bond to one of its atoms is too low, by up to about half where that atom is much the lighter.", "search": "The learned potential PET-MAD relaxed 112 starts, which were made by docking it at random sites. It then tried 96 changes to the lowest. Another learned potential relaxed 144 more starts. DFT relaxed 5 of the proposed structures. Its state came from none of those searches' starts, but from a second search or a saddle's descent.", "known_errors": ["Against 9 binding energies of H, O and small molecules on Ru, Rh and Ir, derived from measurements, the mean absolute error was 0.33 eV (29% of the mean size) in rev-vdW-DF2, 0.49 (43%) in r²SCAN+rVV10, 0.33 (29%) in optB88-vdW and 0.29 (25%) in RPBE. In rev-vdW-DF2, all of them were too strong. RPBE's error is mostly that of NH₃ and two alkanes, which it binds too weakly or not at all. In rev-vdW-DF2, 7 differences between them of over 0.2 eV (0.61 on average) were 25% off, and 100% had the right sign. So rev-vdW-DF2 missed our pass mark (0.2 eV and 25%, with differences under 50% off and 85% right in sign). Trends between faces are barely tested. No measured case had a halogen, a precursor or a large ligand, or was on Mo or a compound.", "In all 26 whole reactions that were checked against tabulated enthalpies (of metal halides, carbonyls and RuO₄), all four methods put the way from the gaseous precursor to the film too far uphill, by a mean 1.6 to 1.9 eV a molecule (47% to 57% of the mean size). Their spread doesn't show this error, and how it's shared among the steps is unknown.", "A random 75 early fragments were searched again, about three times as hard and from another seed. In rev-vdW-DF2 that found a state over 0.1 eV lower (3% of a mean formation energy) in 6 of them, by at most 0.8 eV. The larger ones among them had had about 50 to 65 starts on PET-MAD, where later ones have 112."], "first_starts_that_became_something_else_on_PET-MAD": {"Al(iPr-amd)(CH3)* + CH3*": 41}, "adsorption_energy_eV": {"reaction": "Al(iPr-amd)(CH3)2(g) → Al(iPr-amd)(CH3)2*", "rev-vdW-DF2": -1.36, "r²SCAN+rVV10": -1.6, "optB88-vdW": -1.41, "RPBE": 1.24, "range": "2.84 eV, 202% of their mean size (0.24 eV without RPBE)", "signs": "differ, but only by RPBE's"}, "formation_energy_eV": {"reaction": "Al(solid) + 10 CH4(g) + 2 NH3(g) → Al(iPr-amd)(CH3)2* + 11.5 H2(g)", "rev-vdW-DF2": 5.31, "r²SCAN+rVV10": 6.05, "optB88-vdW": 4.95, "RPBE": 9.84, "range": "4.89 eV, 75% of their mean size (1.10 eV without RPBE)", "signs": "agree"}, "desorption": {"about": "Whole, by detailed balance with an ideal gas, assuming that every collision sticks with no barrier, on 15 sites a nm². It may react sooner. The adsorbate's atoms vibrate harmonically on a rigid slab, with imaginary modes and those under 50 cm⁻¹ raised to that, which understates the entropy of what is loosely bound.", "°C": [200, 300, 400], "rev-vdW-DF2_zero_point_change_on_adsorbing_eV": -0.01, "free_energy_of_adsorption_at_10_Pa_eV": {"rev-vdW-DF2": [0.32, 0.67, 1.02], "r²SCAN+rVV10": [0.08, 0.43, 0.78], "optB88-vdW": [0.27, 0.62, 0.98]}, "log10_rate_constant_per_s": {"rev-vdW-DF2": [7.1, 9.6, 11.3], "r²SCAN+rVV10": [4.6, 7.5, 9.5], "optB88-vdW": [6.6, 9.2, 11.0], "range": [2.5, 2.1, 1.8]}, "unbound_at_this_structure_or_too_weakly_bound_for_a_rate_in": ["RPBE"]}, "in_rev-vdW-DF2": {"bonded": "Al to 2 Al and 1 Co; N to 1 Co; N to 1 Al", "bonds_to_the_slab_Å": {"Al1–Co(s)": [2.42], "Al1–Al(s)": [3.02, 3.07], "N15–Co(s)": [2.04], "N26–Al(s)": [2.06]}, "own_bonds_Å": {"Al1–C2": 2.01, "Al1–C6": 2.0, "C10–C14": 1.51, "C14–N15": 1.32, "N15–C16": 1.5, "C16–C18": 1.53, "C16–C22": 1.52, "Al1–N26": 2.17, "C14–N26": 1.39, "N26–C27": 1.52, "C27–C29": 1.54, "C27–C33": 1.52}, "bader_charge_e": -0.22, "bader_charges_e": {"Al1": 2.15, "C2": -0.69, "C6": -0.68, "C10": 0.03, "C14": 0.94, "N15": -1.11, "C16": 0.29, "C18": 0.02, "C22": 0.01, "N26": -1.41, "C27": 0.29, "C29": 0.01, "C33": 0.01}, "work_function_eV": {"clean": 5.01, "with_it": 4.12}, "d_band_centre_of_the_bonded_atoms_when_clean_eV": -0.72, "largest_move_of_a_slab_atom_Å": 0.23, "wavenumbers_cm-1": "54 59 71 80 90 127 139 146 153 154 168 177 182 183 195 200 203 211 227 245 247 260 273 281 298 323 347 391 405 429 444 502 536 551 573 596 603 622 652 688 694 750 774 851 879 892 897 919 931 975 994 1012 1090 1098 1103 1109 1128 1146 1160 1167 1219 1241 1252 1271 1320 1347 1354 1357 1360 1370 1374 1388 1392 1398 1400 1408 1414 1422 1430 1433 1447 1449 1455 1466 1501 2520 2703 2747 2881 2903 2926 2939 2944 2958 2962 2967 2977 2978 2989 2991 2999 3007 3011 3012 3031 3059 3069 3109", "poses_and_their_eV_above_it_on_the_structures_mesh": [["Al to 2 Al and 1 Co; N to 1 Co; N to 1 Al", 0.0], ["Al to 2 Al and 2 Co; C to 1 Co; N to 1 Co; N to 1 Al", 0.12], ["Al to 2 Al and 2 Co; C to 2 Co; H to 1 Co; C to 1 Co; N to 1 Co; N to 1 Al", 0.15], ["H to 1 Co", 0.26]], "structure_Å": "Al1 0.00 0.00 2.19; C2 0.91 1.57 3.05; H3 0.51 2.58 2.85; H4 1.95 1.56 2.66; H5 0.99 1.44 4.14; C6 0.38 -1.64 3.28; H7 -0.17 -2.55 2.99; H8 1.45 -1.86 3.17; H9 0.20 -1.46 4.35; C10 -2.77 -1.02 4.29; H11 -2.71 -2.05 4.64; H12 -1.94 -0.46 4.74; H13 -3.71 -0.58 4.66; C14 -2.65 -0.92 2.79; N15 -2.92 -1.93 1.98; C16 -3.62 -3.13 2.54; H17 -4.02 -3.64 1.61; C18 -4.89 -2.85 3.36; H19 -5.43 -1.99 2.96; H20 -5.55 -3.73 3.26; H21 -4.70 -2.70 4.43; C22 -2.70 -4.17 3.18; H23 -3.25 -5.11 3.30; H24 -2.32 -3.86 4.16; H25 -1.82 -4.37 2.54; N26 -2.15 0.27 2.26; C27 -2.65 1.56 2.88; H28 -2.28 2.32 2.16; C29 -2.14 1.98 4.27; H30 -2.20 3.08 4.33; H31 -1.09 1.71 4.43; H32 -2.75 1.58 5.09; C33 -4.18 1.63 2.85; H34 -4.58 1.33 1.85; H35 -4.52 2.65 3.06; H36 -4.65 0.95 3.59; Al(s) -2.24 0.42 0.21; Al(s) 0.00 2.10 -0.04; Co(s) 0.09 -0.33 -0.21; Co(s) -2.39 -2.07 0.02"}, "run_times": ["a search for a fragment's poses with the learned potential PET-MAD (148 atoms): 2,659 s on 16 vCPUs (Intel Xeon).", "relaxations with a learned potential, and not DFT (148 atoms): 37 s on one shared H100.", "rev-vdW-DF2 relaxation of a slab, 6 runs (112 to 148 atoms): 90 to 1,302 s each on 16 vCPUs (AMD EPYC, Intel Xeon).", "rev-vdW-DF2 single point on a slab, with a search for lower electronic states, 3 runs (112 to 148 atoms): 39 to 3,305 s each on 16 vCPUs (AMD EPYC).", "r²SCAN+rVV10 single point on a slab, with a search for lower electronic states, 2 runs (112 to 148 atoms): 178 to 229 s each on 16 vCPUs (AMD EPYC).", "optB88-vdW single point on a slab, with a search for lower electronic states, 2 runs (112 to 148 atoms): 59 to 79 s each on 16 vCPUs (AMD EPYC).", "RPBE single point on a slab, with a search for lower electronic states, 2 runs (112 to 148 atoms): 37 to 52 s each on 16 vCPUs (AMD EPYC).", "rev-vdW-DF2 force constants of an adsorbate by finite differences in the DFT code, 6 runs (148 atoms): 822 to 3,839 s each on 16 vCPUs (AMD EPYC, Intel Xeon)."]}